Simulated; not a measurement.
{"formula": "Pb2Nb2O3(SeO3)4", "space_group": "C2/c", "property": "a calculation that gave no result", "of": "the paramagnet's gap, local moments and mass enhancement, from its d electrons' repulsion", "method": {"name": "DFT+DMFT, starting from the crystal as relaxed in r²SCAN", "program": "Quantum ESPRESSO 7.5", "settings": {"double_counting": "following", "bands": "pbesol", "kelvin": 600, "anion_u": true}, "in_general": "Dynamical mean-field theory solves open d shells' density–density repulsion by quantum Monte Carlo, without magnetic order, spin–orbit coupling or correlations between atoms. It starts from DFT, with a fixed U lowering anions' p levels. U is from linear response (±0.5 eV), and J 70% of the atom's. Gaps are mostly within 1 eV of measurement (Fe₂O₃'s is nearly doubled), γ within about threefold. Some Mott insulators stay metallic. This calculation starts from PBEsol's bands. In our tests its gaps on r²SCAN's and PBEsol's bands differed by up to about 0.8 eV, either way. On r²SCAN's its γ was lower in 9 of 10 metals, typically by 15%, and so further below measurement in 8. On r²SCAN's bands over a third of the high-spin oxides of Mn, Fe and Co didn't settle, and so got no values. On PBEsol's, the fluoride MnF₂'s gap is 2 to 4 eV too narrow. Quantum ESPRESSO gives the bands and U. TRIQS gives the orbitals and lattice sums, and w2dynamics the Monte Carlo, which TRIQS repeats. Our own scripts run the loop, fit the self-energy, and derive gaps, masses and γ."}, "notes": ["Its times may leave out other runs that it had begun."], "structure": {"cell": {"a": 26.686, "b": 7.062, "c": 7.706, "beta": 94.37}, "sites": [["Pb", "8f", 0.2033, 0.1111, 0.3125], ["Nb", "8f", 0.071, 0.492, 0.2385], ["Se", "8f", 0.0797, 0.0754, 0.5147], ["Se", "8f", 0.1888, 0.3911, 0.9384], ["O", "4e", 0, 0.4974, 0.25], ["O", "8f", 0.0747, 0.2286, 0.6891], ["O", "8f", 0.0754, 0.2236, 0.3363], ["O", "8f", 0.0753, 0.4259, 0.0149], ["O", "8f", 0.1407, 0.0221, 0.5307], ["O", "8f", 0.1485, 0.4957, 0.2866], ["O", "8f", 0.217, 0.2343, 0.813], ["O", "8f", 0.2339, 0.4373, 0.4515]], "relaxed_in": "r²SCAN", "starting_structure": "a measured one from the Crystallography Open Database"}, "notes_on_the_results": {"notes": ["In PBEsol without spin, the d shell of Nb has under 0.25 states in the nearest 1.5 eV of the filled bands or of the empty ones. That is this method's cut-off, so it finds no open shell to correlate."]}, "run_times": {"this_calculation": ["Quantum ESPRESSO, PBEsol ground state with its orbital projections (46 atoms): 3.4 min on 16 vCPUs (AMD EPYC)."]}}